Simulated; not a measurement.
{"formula": "Cs4K2SbAs", "space_group": "P-6m2", "property": "effective masses", "method": {"name": "r²SCAN+rVV10 without spin–orbit coupling or phonons, as the bare bands' conductivity masses, averaged over each edge's carriers at 300 K", "program": "The DFT code and BoltzTraP2 26.3.1", "known_error": "In our tests against HSE06 with spin–orbit coupling, r²SCAN's mean masses were 8% off for the electrons of 12 semiconductors and 13% off for the holes of nine, which were mostly too light."}, "notes": ["A carrier's mass is the harmonic mean over directions.", "The distance to the next band is the least at one k-point, among the states within 0.1 eV of the edge.", "Spin–orbit coupling on its heavy atoms can change the masses markedly."], "caution": "The crystal's structure or ground state is in some doubt; see the notes after the results.", "values": {"electron_mass_mₑ": 0.22, "electron_density_of_states_mass_mₑ": 0.21, "effective_density_of_conduction_states_at_300_K_per_cm3": 2.4e+18, "conduction_bottom_at": "Γ", "distance_to_the_next_conduction_band_eV": 1.48, "hole_mass_mₑ": 2.3, "hole_masses_by_direction_mₑ": {"in the ab plane": 2.3, "along c": 2.2}, "hole_density_of_states_mass_mₑ": 4.5, "effective_density_of_valence_states_at_300_K_per_cm3": 2.4e+20, "valence_top_at": "M", "distance_to_the_next_valence_band_eV": 0.04}, "structure": {"cell": {"a": 6.042, "c": 11.67}, "sites": [["Cs", "2g", 0, 0, 0.3389], ["Cs", "2h", "1/3", "2/3", 0.1714], ["K", "1e", "2/3", "1/3", 0], ["K", "1f", "2/3", "1/3", 0.5], ["Sb", "1a", 0, 0, 0], ["As", "1d", "1/3", "2/3", 0.5]], "relaxed_in": "r²SCAN+rVV10", "starting_structure": "a calculated one from the Open Quantum Materials Database"}, "ground_state": {"method": "r²SCAN+rVV10", "program": "dft", "energy_above_hull_meV_per_atom": 13, "magnetic_order": "none"}, "notes_on_the_results": {"notes": ["The remaining notes are on the crystal's structure and ground state.", "In r²SCAN+rVV10, a gap as narrow as this crystal's is often half the real one, or less."]}, "run_times": {"this_property": ["r²SCAN+rVV10 single point with band energies, 2 runs (8 atoms, 75 k-points): 17 s (bands at 13 k-points) and 24 s (bands at 24 k-points) on 4 vCPUs (Intel Xeon).", "r²SCAN+rVV10 single point with band energies, 4 runs (8 atoms, 75 k-points): from 18 s to 24 s (both of those: bands at 320 k-points) on 16 vCPUs (Intel Xeon), summing to 85 s.", "BoltzTraP2, band interpolation and Boltzmann transport (8 atoms, 6 bands, 203 irreducible k-points): 10 s on 4 vCPUs (AMD EPYC).", "Together these used 26 vCPU-minutes."]}}